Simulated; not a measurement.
{"material": "amorphous SiO₂/largely crystalline HfO₂ with an oxide layer of 75% Ta and 25% P", "family": "dipole layers between amorphous silica and largely crystalline hafnia", "design": {"dopant": "Ta", "codopant": "P", "share": 25}, "added_cations_1e14_per_cm2": {"P": 1.81, "Ta": 5.44}, "method": "Learned potentials made this structure. NEP89 quenched the two films, and PET-MAD relaxed them, and then, with every mass set to 25 u, melted the middle of the stack at 5000 K, held it at 3200 K for 4.5 ps, cooled it to 1400 K in 9 ps and then to 100 K, and relaxed it. r²SCAN at 500 eV (PAW, Γ point, dipole correction) then relaxed it for up to 12 steps, towards 0.12 eV/Å. Atoms tagged 0 stayed where the potentials put them, and those tagged 2 moved as one body. The undoped stacks' and crystalline oxides' values were calculated beforehand in the DFT code, with the same PAW files. A threshold shift is the vacuum step of a blank, which is the same stack with a layer of HfO₂, less this stack's. In trials with P alone, no chain of bonds joined the silica to the hafnia in 3 of 16 cells. The shift of such a cell is that of two separate faces with the oxide between them, and not of a bonded gate stack.", "check_against_measurements": "This method missed its check: for six elements, differences between mean shifts were 0.32 V off, where 0.25 was allowed and predicting no change gives 0.44. That supports a large change's direction, and not its size. The other quantities are unchecked.", "limits": "There is no silicon channel, gate metal or fixed charge, and the layer was put at the interface by hand. The potentials have no explicit long-range electrostatics. PET-MAD's energies favour large dipoles more than r²SCAN's do, so it probably exaggerates differences between layers. The slab's free faces can set its gap. The melt's height is fixed by an assumed volume for each oxide, which the added thickness mostly repeats.", "note": "This is one small glass. Its step scatters from glass to glass by 0.6 to 1.2 V, depending on the layer, so only the mean of many is a prediction. A state's shares are as the DFT code divides it among the atoms, and another division would give other shares.", "zero_of_the_shifts": "The blank only adds HfO₂ to HfO₂, which should shift nothing, yet its vacuum step lies 0.26 ± 0.05 V from that of the stack with no layer, for an unknown cause. So the zero of these shifts is unsure by about that much, and those from the blank were mostly more negative than the measured ones. This layer's mean shift is negative from the blank and positive from the stack with no layer, so the calculation doesn't show which way it moves a threshold.", "threshold_shift_of_all_cells_V": {"mean": -0.209, "standard_error": 0.077, "cells": 125, "mean_from_the_stack_with_no_layer": 0.042}, "r2SCAN": {"vacuum_step_hafnia_less_silica_eV": -1.336, "slab_gap_eV": 3.491, "highest_filled_state_shares": {"Si": 0.0, "O": 0.96, "Hf": 0.03, "Ta": 0.02, "P": 0.0}, "lowest_empty_state_shares": {"Si": 0.0, "O": 0.31, "Hf": 0.06, "Ta": 0.63, "P": 0.0}, "threshold_shift_V": 0.484, "largest_force_left_eV_per_angstrom": 0.118, "dopants": {"P": {"effective_coordination_number": 4.0, "oxygen_bond_angstrom": 1.54, "share_of_its_oxygens_on_Si": 0.0, "share_of_its_oxygens_on_Hf": 0.62}, "Ta": {"effective_coordination_number": 4.86, "oxygen_bond_angstrom": 1.925, "share_of_its_oxygens_on_Si": 0.09, "share_of_its_oxygens_on_Hf": 0.43}}, "Si_O_Si_bridges": 47, "oxygens_on_one_Si": 2, "O_O_bonds": 0}, "structure_from_the_learned_potentials": {"cell_angstrom": [10.5, 10.5, 30.0], "elements": "Si O Si O O O O O O Si O O O O Si Si O Si O Si O O O O Si O Si Si O O Si O O Si Si Si O O O Si O Si O O O Si Si Si Si O O O O O O O O O O O Si Si O O Si O O Si O O O O O O O Hf Hf O O Hf O O O Hf O O Hf O Hf O O Hf O Hf O O Hf Hf O O Hf O O Hf O O O O Hf Hf Hf O O O O O Hf O Hf O O O O O O O O Hf Hf O O O Hf Hf Hf O O O O O O Hf Hf O O O O O O O Ta O O O O O Ta O O Ta O P O O Ta O Ta P O Ta O O", "tags": "0001010000110101000111100111100111110110010100100001100100011101111000111121211111212121212121111122121121212222111221222221121112212212122212221111111111111111111111111111", "positions_angstrom": [[9.522, 5.212, 6.513], [1.116, 10.161, 7.723], [8.882, 2.516, 6.506], [1.217, 7.911, 10.107], [2.77, 6.05, 5.68], [8.145, 2.878, 12.521], [8.828, 3.955, 5.729], [6.67, 3.954, 9.079], [2.35, 8.626, 5.798], [1.227, 9.735, 6.133], [8.435, 8.121, 15.525], [0.45, 7.918, 12.622], [7.623, 1.512, 6.239], [4.598, 8.338, 10.11], [9.323, 7.994, 6.452], [3.371, 4.446, 9.254], [2.025, 3.406, 5.418], [4.542, 7.228, 8.963], [2.175, 1.933, 7.468], [2.828, 0.49, 11.16], [0.825, 1.866, 9.62], [2.882, 0.354, 9.538], [2.581, 2.023, 11.592], [5.944, 7.46, 8.145], [6.15, 8.318, 6.764], [4.184, 10.367, 11.766], [9.38, 7.579, 12.314], [10.173, 8.081, 9.56], [9.825, 9.634, 9.89], [8.635, 5.38, 7.88], [1.447, 2.0, 6.011], [6.893, 0.557, 12.929], [6.052, 2.263, 11.093], [7.098, 9.614, 12.222], [9.144, 2.86, 11.273], [1.425, 2.85, 10.799], [1.71, 0.561, 5.29], [4.245, 3.124, 9.501], [4.999, 4.673, 16.246], [3.375, 7.465, 6.248], [9.518, 6.581, 5.67], [6.688, 2.152, 12.608], [7.717, 8.217, 6.345], [4.236, 5.774, 9.627], [3.365, 7.484, 7.874], [2.111, 4.739, 6.394], [1.604, 8.431, 11.627], [8.258, 4.146, 8.855], [6.875, 0.624, 7.405], [3.033, 4.495, 7.689], [9.944, 7.774, 7.958], [5.874, 1.609, 16.246], [0.169, 3.04, 11.787], [5.924, 9.937, 6.857], [8.842, 2.826, 8.104], [8.808, 1.479, 10.468], [4.935, 7.755, 5.793], [0.576, 4.932, 6.892], [10.242, 9.147, 5.764], [9.28, 7.245, 10.696], [8.494, 0.038, 9.817], [5.777, 2.672, 9.542], [5.98, 1.523, 8.397], [7.258, 9.875, 10.624], [4.448, 8.756, 11.649], [8.937, 4.155, 10.309], [9.056, 6.445, 13.439], [1.67, 0.915, 8.621], [10.326, 1.927, 6.134], [8.086, 10.448, 8.25], [2.042, 4.225, 10.185], [3.093, 7.972, 12.136], [6.404, 5.938, 18.828], [0.61, 9.689, 17.38], [1.45, 4.568, 24.705], [1.319, 10.045, 19.51], [8.455, 6.013, 23.175], [6.855, 9.354, 20.552], [9.866, 9.017, 19.808], [10.374, 7.153, 20.388], [8.343, 0.001, 17.133], [1.224, 0.995, 21.038], [6.698, 2.178, 22.699], [10.135, 2.372, 20.594], [1.443, 2.125, 24.642], [10.318, 4.609, 15.168], [3.198, 3.421, 24.281], [8.5, 1.032, 21.076], [6.7, 3.428, 24.286], [1.462, 3.366, 20.083], [4.953, 9.819, 24.702], [3.295, 2.316, 20.483], [10.196, 7.42, 22.684], [3.21, 7.29, 20.473], [1.595, 8.557, 20.819], [9.987, 1.05, 19.036], [8.275, 10.196, 19.347], [5.122, 10.196, 19.59], [6.703, 10.148, 22.888], [8.455, 9.825, 24.7], [6.62, 2.418, 20.626], [3.203, 4.892, 22.89], [1.009, 6.968, 18.363], [6.569, 7.34, 20.47], [10.199, 10.147, 22.878], [2.703, 8.757, 18.595], [3.197, 2.17, 22.694], [8.153, 3.463, 15.164], [4.953, 0.762, 23.18], [10.202, 8.674, 24.268], [1.45, 0.759, 23.167], [10.191, 2.174, 22.688], [8.45, 8.861, 12.689], [4.832, 8.23, 19.678], [8.435, 6.522, 20.854], [8.451, 2.132, 24.651], [4.953, 6.01, 23.178], [7.04, 3.635, 17.512], [3.204, 8.673, 24.272], [6.713, 7.426, 22.693], [3.206, 7.419, 22.689], [3.204, 10.144, 22.881], [4.947, 4.571, 24.71], [6.64, 1.054, 19.143], [3.319, 6.92, 16.642], [1.452, 7.377, 24.637], [5.019, 0.99, 21.152], [10.167, 0.941, 16.996], [8.182, 4.883, 18.546], [8.462, 7.382, 24.65], [6.702, 4.898, 22.896], [4.947, 6.323, 21.175], [8.45, 0.766, 23.173], [1.452, 6.005, 23.171], [1.547, 5.022, 18.802], [4.945, 2.128, 24.655], [1.563, 6.008, 20.92], [4.958, 7.378, 24.648], [8.452, 4.576, 24.706], [10.201, 4.892, 22.886], [5.931, 7.368, 16.616], [6.708, 8.675, 24.278], [10.198, 3.422, 24.277], [1.453, 9.819, 24.692], [8.707, 5.873, 16.849], [3.485, 5.824, 18.951], [5.2, 9.931, 17.57], [2.012, 3.953, 17.077], [1.556, 1.566, 17.626], [4.952, 3.431, 20.56], [1.932, 8.214, 16.962], [10.207, 2.001, 15.208], [5.892, 9.711, 15.157], [0.637, 7.37, 15.675], [3.218, 0.472, 19.592], [3.647, 2.739, 18.418], [9.561, 6.508, 15.317], [3.382, 1.937, 16.03], [2.978, 9.571, 15.901], [4.84, 6.093, 17.446], [1.607, 10.057, 11.682], [9.609, 3.351, 15.672], [10.083, 5.25, 19.308], [8.331, 3.461, 20.127], [6.308, 3.291, 15.795], [9.63, 3.165, 17.216], [7.131, 8.897, 16.568], [2.671, 2.555, 17.252], [7.523, 8.444, 18.371], [4.538, 0.143, 16.027], [5.934, 2.883, 13.846], [5.846, 8.574, 12.435]]}, "structure_after_r2SCAN": {"cell_angstrom": [10.5, 10.5, 30.0], "elements": "Si O Si O O O O O O Si O O O O Si Si O Si O Si O O O O Si O Si Si O O Si O O Si Si Si O O O Si O Si O O O Si Si Si Si O O O O O O O O O O O Si Si O O Si O O Si O O O O O O O Hf Hf O O Hf O O O Hf O O Hf O Hf O O Hf O Hf O O Hf Hf O O Hf O O Hf O O O O Hf Hf Hf O O O O O Hf O Hf O O O O O O O O Hf Hf O O O Hf Hf Hf O O O O O O Hf Hf O O O O O O O Ta O O O O O Ta O O Ta O P O O Ta O Ta P O Ta O O", "tags": "0001010000110101000111100111100111110110010100100001100100011101111000111121211111212121212121111122121121212222111221222221121112212212122212221111111111111111111111111111", "positions_angstrom": [[9.522, 5.212, 6.513], [1.116, 10.161, 7.723], [8.882, 2.516, 6.506], [1.23, 7.869, 10.099], [2.77, 6.05, 5.68], [8.074, 2.819, 12.475], [8.828, 3.955, 5.729], [6.67, 3.954, 9.079], [2.35, 8.626, 5.798], [1.227, 9.735, 6.133], [8.197, 7.355, 15.333], [0.421, 7.779, 12.593], [7.623, 1.512, 6.239], [4.535, 8.374, 10.067], [9.323, 7.994, 6.452], [3.363, 4.446, 9.26], [2.025, 3.406, 5.418], [4.542, 7.228, 8.963], [2.175, 1.933, 7.468], [2.781, 0.439, 11.196], [0.817, 1.87, 9.609], [2.851, 0.336, 9.571], [2.532, 1.973, 11.62], [5.944, 7.46, 8.145], [6.15, 8.318, 6.764], [4.137, 10.311, 11.818], [9.375, 7.366, 12.248], [10.194, 8.057, 9.547], [9.868, 9.614, 9.881], [8.635, 5.38, 7.88], [1.447, 2.0, 6.011], [6.958, 0.399, 12.876], [6.045, 2.128, 11.028], [7.131, 9.442, 12.177], [9.121, 2.826, 11.263], [1.409, 2.829, 10.81], [1.71, 0.561, 5.29], [4.247, 3.133, 9.505], [4.807, 3.961, 16.219], [3.375, 7.465, 6.248], [9.518, 6.581, 5.67], [6.669, 1.983, 12.532], [7.717, 8.217, 6.345], [4.228, 5.78, 9.635], [3.365, 7.484, 7.874], [2.111, 4.739, 6.394], [1.585, 8.35, 11.637], [8.258, 4.146, 8.855], [6.875, 0.624, 7.405], [3.033, 4.495, 7.689], [9.944, 7.774, 7.958], [5.593, 0.89, 15.906], [0.141, 3.008, 11.79], [5.924, 9.937, 6.857], [8.842, 2.826, 8.104], [8.809, 1.439, 10.459], [4.935, 7.755, 5.793], [0.576, 4.932, 6.892], [10.242, 9.147, 5.764], [9.283, 7.175, 10.613], [8.525, -0.006, 9.806], [5.773, 2.664, 9.526], [5.98, 1.523, 8.397], [7.332, 9.745, 10.598], [4.414, 8.708, 11.624], [8.933, 4.131, 10.31], [9.064, 6.059, 13.167], [1.67, 0.915, 8.621], [10.326, 1.927, 6.134], [8.086, 10.448, 8.25], [2.042, 4.204, 10.202], [3.083, 7.9, 12.129], [6.226, 5.15, 18.617], [0.371, 8.908, 17.154], [1.237, 3.783, 24.464], [1.08, 9.266, 19.29], [8.242, 5.228, 22.934], [6.591, 8.562, 20.322], [9.634, 8.233, 19.574], [10.169, 6.384, 20.158], [8.119, -0.745, 16.893], [0.983, 0.204, 20.803], [6.485, 1.393, 22.458], [9.92, 1.602, 20.363], [1.23, 1.34, 24.401], [10.062, 3.872, 14.896], [2.986, 2.636, 24.04], [8.279, 0.231, 20.834], [6.487, 2.642, 24.045], [1.259, 2.572, 19.857], [4.74, 9.034, 24.461], [3.093, 1.506, 20.255], [9.984, 6.635, 22.443], [2.991, 6.519, 20.234], [1.363, 7.775, 20.595], [9.748, 0.282, 18.797], [8.049, 9.42, 19.117], [4.896, 9.374, 19.323], [6.49, 9.362, 22.647], [8.243, 9.04, 24.458], [6.407, 1.608, 20.373], [2.99, 4.106, 22.649], [0.797, 6.196, 18.165], [6.361, 6.561, 20.234], [9.986, 9.362, 22.637], [2.476, 8.002, 18.373], [2.985, 1.385, 22.453], [7.953, 2.63, 15.069], [4.74, -0.023, 22.938], [9.99, 7.889, 24.027], [1.238, -0.026, 22.926], [9.979, 1.389, 22.447], [8.41, 8.603, 12.706], [4.636, 7.361, 19.273], [8.219, 5.741, 20.602], [8.238, 1.347, 24.41], [4.74, 5.225, 22.937], [6.859, 2.786, 17.419], [2.991, 7.888, 24.031], [6.5, 6.641, 22.452], [2.994, 6.634, 22.448], [2.992, 9.358, 22.64], [4.734, 3.786, 24.469], [6.405, 0.24, 18.89], [3.085, 6.15, 16.442], [1.239, 6.592, 24.396], [4.822, 0.179, 20.905], [9.959, 0.157, 16.78], [8.017, 4.11, 18.334], [8.25, 6.597, 24.409], [6.489, 4.113, 22.655], [4.722, 5.588, 20.937], [8.238, -0.019, 22.932], [1.239, 5.22, 22.93], [1.329, 4.235, 18.592], [4.733, 1.343, 24.414], [1.366, 5.23, 20.691], [4.745, 6.593, 24.407], [8.239, 3.791, 24.465], [9.989, 4.107, 22.644], [5.682, 6.681, 16.411], [6.495, 7.89, 24.037], [9.985, 2.637, 24.036], [1.241, 9.034, 24.451], [8.478, 5.1, 16.621], [3.25, 5.028, 18.764], [4.914, 9.245, 17.304], [1.801, 3.145, 16.883], [1.344, 0.749, 17.444], [4.742, 2.625, 20.331], [1.733, 7.446, 16.745], [10.051, 1.284, 15.043], [5.691, 8.998, 14.913], [0.41, 6.596, 15.481], [2.995, -0.361, 19.434], [3.453, 1.874, 18.181], [9.352, 5.771, 15.08], [3.1, 1.156, 15.776], [2.733, 8.789, 15.645], [4.635, 5.425, 17.335], [1.579, 9.978, 11.719], [9.424, 2.617, 15.508], [9.888, 4.462, 19.122], [8.132, 2.669, 19.934], [6.098, 2.595, 15.692], [9.496, 2.49, 17.053], [6.896, 8.181, 16.326], [2.444, 1.746, 17.038], [7.278, 7.72, 18.138], [4.275, -0.602, 15.736], [5.779, 2.611, 13.723], [5.835, 8.46, 12.325]]}, "run_times": ["melt and quench of 2 cells with the learned potential PET-MAD, 64 runs (172 atoms): 3,131 to 8,071 s each on 4 vCPUs (AMD EPYC).", "r²SCAN relaxation, 128 runs (172 atoms): 114 to 1,486 s each on 16 vCPUs (AMD EPYC, Intel Xeon).", "HSE06 single point, 4 runs (172 atoms): 612 to 1,026 s each on 16 vCPUs (AMD EPYC, Intel Xeon)."]}